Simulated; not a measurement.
{"formula": "GaN", "space_group": "P6_3mc", "property": "a dopant's or impurity's charge states, levels and formation energy", "of": {"defect": "P on Ga's site"}, "series": ["Guests on Ga's site in GaN (P6_3mc)", "P on Ga's site in different crystals"], "results": {"r²SCAN": {"method": {"name": "r²SCAN supercell at one k-point, searched from several starting structures in PBEsol, corrected for its size, and set against HSE06's band edges, with the energies of the states that are stable or nearly so from a larger supercell of 140 atoms", "program": "VASP 6.6.1 for the supercells and the alignment of the band edges, and our DFT code for the host's permittivities, gap in HSE06 and competing phases, with our own scripts for the search, the relaxations and the size correction", "known_error": "As it's run here, against 16 measured levels of s and p elements on a site (12 in Si or Ge), this method was 0.09 eV off on average, or 7% of the gap (34% at worst), where guessing mid-gap is 31% off. That passed our mark. It gave no value for 2 more. The tests of the method as it's run here weren't blind: the calculation, and our rules for which values count, were refined after results on those cases had been seen, though nothing was fitted to them. Formation energies were checked only for 8 interstitial 3d metals in Si, and were 0.43 eV (16%) from measured ones on average, and mostly too low.", "formation_energies": "They are VASP's, all raised by 0.08 eV, which is our DFT code's difference from it on single points at a charge of +2, each with its own elements. That is because VASP's PAW files here are lighter."}, "values": {"host_band_gap_in_HSE06_eV": 3.21, "stable_charges": [2, 1, 0], "further_charges_may_be_stable": true, "transition_levels": [{"charges": "+2/+1", "rests_on": "a hydrogen-like model with r²SCAN's band mass", "above_valence_band_eV": 3.1, "below_conduction_band_eV": 0.11, "kind": "shallow donor"}, {"charges": "+1/0", "rests_on": "a hydrogen-like model with r²SCAN's band mass", "above_valence_band_eV": 3.19, "below_conduction_band_eV": 0.03, "kind": "shallow donor"}], "formation_energy_with_fermi_level_at_valence_band_top_eV": {"+2": -2.44, "+1": 0.66, "0": 3.85}, "formation_energy_with_fermi_level_in_mid_gap_eV": 0.77, "growth_for_these_energies": {"favours_the_defect": "most", "chemical_potentials_from_elements_at_0_K_eV": {"P": -0.78, "Ga": -0.27}, "in_equilibrium_with": ["N₂ gas at 1000 K and 1 bar", "solid GaP from the Materials Project"]}}, "bader_charges": {"method": "Bader's partition of r²SCAN's density in our DFT code, on VASP's structures and spins, in units of e. They are usually much smaller than formal charges.", "by_the_cell's_charge": {"+2": {"guest": 3.45, "atom_that_it_replaces": 1.67, "nearest_neighbours": [{"element": "N", "count": 4, "mean_charge": -1.87, "in_the_perfect_crystal": -1.67}]}}}, "second_code": {"method": "Our DFT code repeated the stable states in r²SCAN as single points on VASP's structures and spins, with its own PAW files and its own energies of the elements. It then searched each for a lower electronic state, with the spin free and the atoms held. The structures, the band edges, any change in a larger supercell and any hydrogen-like estimate are taken from the first calculation, so those aren't checked.", "formation_energy_from_the_elements_in_mid_gap": {"VASP_eV": 0.18, "dft_eV": 0.26, "difference_as_percent": 46.6}, "search_by_charge": {"+2": "It found no state more than 0.05 eV lower."}}}, "HSE06": {"method": {"name": "HSE06 supercell at one k-point, with the atoms relaxed from where r²SCAN left them after a search in PBEsol, and corrected for its size, with r²SCAN's changes of energy in a larger supercell of 140 atoms", "program": "Our DFT code, after the semilocal runs in VASP 6.6.1, with our own scripts for the search, the relaxations and the size correction", "known_error": "As it's run here, against 18 measured levels of s and p elements on a site (13 in Si or Ge), this method was 0.08 eV off on average, or 9% of the gap (36% at worst), and mostly too high, where guessing mid-gap is 32% off. That passed our mark. The tests of the method as it's run here weren't blind: the calculation, and our rules for which values count, were refined after results on those cases had been seen, though nothing was fitted to them."}, "values": {"host_band_gap_eV": 3.21, "stable_charges": [2, 1, 0], "further_charges_may_be_stable": true, "transition_levels": [{"charges": "+2/+1", "rests_on": "a hydrogen-like model with r²SCAN's band mass", "above_valence_band_eV": 3.1, "below_conduction_band_eV": 0.11, "kind": "shallow donor"}, {"charges": "+1/0", "rests_on": "a hydrogen-like model with r²SCAN's band mass", "above_valence_band_eV": 3.19, "below_conduction_band_eV": 0.03, "kind": "shallow donor"}]}}, "DD-RSH-CAM": {"method": {"name": "DD-RSH-CAM supercell at one k-point, with the atoms relaxed from where r²SCAN left them after a search in PBEsol, and corrected for its size, with r²SCAN's changes of energy in a larger supercell of 140 atoms", "program": "Our DFT code, after the semilocal runs in VASP 6.6.1, with our own scripts for the search, the relaxations and the size correction", "known_error": "As it's run here, against 16 measured levels of s and p elements on a site (13 in Si or Ge), this method was 0.10 eV off on average, or 10% of the gap (42% at worst), and mostly too high, where guessing mid-gap is 31% off. That passed our mark. It gave no value for 2 more. The tests of the method as it's run here weren't blind: the calculation, and our rules for which values count, were refined after results on those cases had been seen, though nothing was fitted to them."}, "values": {"host_band_gap_eV": 3.63, "stable_charges": [2, 1, 0], "further_charges_may_be_stable": true, "transition_levels": [{"charges": "+2/+1", "rests_on": "a hydrogen-like model with r²SCAN's band mass", "above_valence_band_eV": 3.52, "below_conduction_band_eV": 0.11, "kind": "shallow donor"}, {"charges": "+1/0", "rests_on": "a hydrogen-like model with r²SCAN's band mass", "above_valence_band_eV": 3.61, "below_conduction_band_eV": 0.03, "kind": "shallow donor"}]}}}, "agreement": "The functionals r²SCAN, HSE06 and DD-RSH-CAM agree that this defect can turn positive (a donor level), and that it is stable at a charge of +2, +1 and 0. A level counts here however deep it is, and needn't dope the crystal. Further charges may be stable in each. Of the levels that can be compared, (+2/+1) differs most: r²SCAN, HSE06 and DD-RSH-CAM make it shallow by the same hydrogen-like model, and differ by under 1% of the gap. These results aren't independent: the hybrids start from r²SCAN's structures and spins, or from each other's, and try no other charge, and r²SCAN takes HSE06's band edges.", "formation_energy_from_the_elements_in_mid_gap": {"about": "The guest comes from its element at 0 K, and any atom that it replaces returns to its own, so no compound limits their chemical potentials. The Fermi level is in the middle of HSE06's gap, and each method has its own lowest charge there. The elements have r²SCAN's structures and magnetic orders in each method, but for weak moments and moves worth under 0.05 eV, and any change that r²SCAN found in a larger supercell is added in each. Unless it's noted otherwise, the r²SCAN and rev-vdW-DF2 values are VASP's, shifted by our DFT code's difference from it on single points in r²SCAN. The HSE06 value comes from the same code and supercells as its levels, with no dispersion forces. The rev-vdW-DF2 value comes from single points in VASP on r²SCAN's structures and spins, at each charge within 0.5 eV of the lowest in r²SCAN. HSE06's and rev-vdW-DF2's formation energies haven't been checked against measurements.", "r²SCAN": {"program": "VASP, shifted towards our DFT code", "charge": 2, "energy_eV": 0.26}, "HSE06": {"program": "our DFT code", "charge": 2, "energy_eV": 0.13, "by_charge_with_fermi_level_at_valence_band_top_eV": {"+2": -3.08}}, "rev-vdW-DF2": {"program": "VASP, shifted towards our DFT code", "charge": 2, "energy_eV": 0.27}, "agreement": {"on_the_sign": "they agree", "spread_eV": 0.14, "spread_as_percent_of_the_mean_size": 64}}, "explaining_quantities": {"about": "These are for the first supercell, and the charges that came out stable, except those whose energy is only an estimate. Each functional relaxes from the last one's structure, and stops once it's predicted to gain under 8 meV more (16 in r²SCAN, after its first step), so distances may be a few hundredths of an Å off its own minimum, or still the last one's. One k-point can split bonds that should be equal, by as much as 6% for a soft centre in a narrow gap, and so a splitting of that size doesn't show a real distortion. A guest's move off its site may be false too. Orbitals are Kohn–Sham ones at the supercell's one k-point, which misses the band edges, and count from that functional's own valence-band top with no correction for the cell's charge, so they aren't transition levels. The nearest atoms needn't all be bonded.", "host_band_edges_on_r²SCAN's_structure_with_the_mean_potentials_aligned": {"r²SCAN": {"valence_band_top_eV": 0.0, "conduction_band_bottom_eV": 2.33}, "HSE06": {"valence_band_top_eV": -0.56, "conduction_band_bottom_eV": 2.65}}, "host_static_permittivity_in_r²SCAN_principal_values": [9.6, 9.6, 10.6], "r²SCAN": {"moments_and_shares": "within VASP's atomic spheres", "nearest_atoms_of_the_replaced_atom_Å": {"N": [1.95, 1.95, 1.95, 1.95]}, "by_charge": {"+2": {"nearest_atoms_Å": {"N": [1.7, 1.7, 1.7, 1.7]}, "guest_off_its_site_Å": 0.0, "largest_move_of_a_host_atom_Å": 0.25, "the_cell's_moment_μB": 0, "highest_filled_orbital": {"eV": -0.26, "percent_on_the_guest": 0}, "lowest_empty_orbital": {"eV": 3.1, "percent_on_the_guest": 2}}}}, "HSE06": {"moments_and_shares": "Hirshfeld's and Voronoi's, in our DFT code", "nearest_atoms_of_the_replaced_atom_Å": {"N": [1.95, 1.95, 1.95, 1.95]}, "by_charge": {"+2": {"nearest_atoms_Å": {"N": [1.7, 1.7, 1.7, 1.7]}, "guest_off_its_site_Å": 0.01, "largest_move_of_a_host_atom_Å": 0.27, "the_cell's_moment_μB": 0, "highest_filled_orbital": {"eV": -0.3, "percent_on_the_guest": 0}, "lowest_empty_orbital": {"eV": 4.0, "percent_on_the_guest": 2}}}}, "DD-RSH-CAM": {"moments_and_shares": "Hirshfeld's and Voronoi's, in our DFT code", "nearest_atoms_of_the_replaced_atom_Å": {"N": [1.95, 1.95, 1.95, 1.95]}, "by_charge": {"+2": {"nearest_atoms_Å": {"N": [1.69, 1.69, 1.69, 1.69]}, "guest_off_its_site_Å": 0.01, "largest_move_of_a_host_atom_Å": 0.27, "the_cell's_moment_μB": 0, "highest_filled_orbital": {"eV": -0.31, "percent_on_the_guest": 0}, "lowest_empty_orbital": {"eV": 4.52, "percent_on_the_guest": 2}}}}}, "structure": {"host": {"relaxed_in": "r²SCAN", "relaxed_by": "our DFT code", "cell": {"a": 3.184, "c": 5.184}, "sites": [["Ga", "2b", "1/3", "2/3", 0], ["N", "2b", "1/3", "2/3", 0.3768]], "starting_structure": "a calculated one from the Materials Project"}, "defect_in_r²SCAN": {"supercell_vectors_Å": [[9.552, 0.0, 0.0], [4.776, 8.272, 0.0], [0.0, 0.0, 10.369]], "the_16_nearest_atoms_from_the_guest_by_charge_Å": {"+2": [["N", 0.0, 0.0, 1.7], ["N", 0.0, 1.6, -0.56], ["N", 1.39, -0.8, -0.57], ["N", -1.39, -0.8, -0.56], ["Ga", 1.62, -0.94, 2.56], ["Ga", -0.01, 1.87, 2.56], ["Ga", -1.63, -0.94, 2.56], ["Ga", 0.0, 1.81, -2.62], ["Ga", 1.56, -0.91, -2.62], ["Ga", -1.57, -0.91, -2.62], ["Ga", -3.2, 0.04, 0.02], ["Ga", -1.57, -2.79, 0.02], ["Ga", 3.2, 0.04, 0.02], ["Ga", 1.63, 2.75, 0.02], ["Ga", 1.57, -2.79, 0.02], ["Ga", -1.63, 2.75, 0.02]]}}}, "notes": {"on all the methods": ["Charges from +2 to 0 were calculated, in a supercell of 72 atoms whose images lie 9.6 Å apart. There, at one mean-value k-point, away from Γ, VASP relaxed 29 defect structures with PBEsol, and then, with r²SCAN, the best at each charge that the defect held. A relaxation stops, often at its first step in the second functional, once it is predicted to gain under 4 meV more in the first or 8 meV in the second (16 after its first step), and that gain is counted. One that runs out of steps may have up to 50 meV left. The size correction (after Kumagai and Oba) uses a static permittivity of 9.6 to 10.6 by axis. Of the structures in PBEsol, 16 began from random distortions, at charges of +2 and 0, and eight of these came to no usable end. Where PBEsol left other forms near the best there, the lowest few were relaxed in r²SCAN too. Last, two in PBEsol began from the best structure of a nearby charge. That stage found no clearly lower state that is counted.", "No run was made at a negative charge, since the search stops where PBEsol shows no level of the defect's own for more electrons, so such a state isn't ruled out.", "Only the nearest neighbours are listed, so longer bonds may be left out.", "Every value leaves out spin–orbit coupling, which in r²SCAN hardly changes the host's gap.", "The host was relaxed with its symmetry kept. On a coarser k-mesh that both codes took, VASP's gap with the supercell's PAW files differs from our DFT code's in HSE06 by −0.009 eV (−0.3%), and in DD-RSH-CAM by −0.003 eV (−0.1%).", "DD-RSH-CAM's share of exact exchange comes from the electronic permittivity in r²SCAN, and wasn't made self-consistent. Fitted to the screening in the random-phase approximation on r²SCAN's bands, its inverse range is 1.44 Å⁻¹.", "The search can still miss a lower structure. In 91 settled defects of a random sample, twelve further random starting structures at each charge that they held lowered the least energy at some Fermi level by over 0.1 eV in 11, in r²SCAN's first supercell. The median of those falls was 0.4 eV (17% of the gap), and the largest 1.9 eV. Counting unstable charges too, 27 of 424 states fell by over 0.1 eV. This record's values include no such further random structures.", "To scale any error here, 0.1 eV is 3.1% of this crystal's gap in HSE06. The tests and other runs of ours that the methods' notes cite mostly used earlier builds of the programs."], "on r²SCAN": ["Aligned by the mean electrostatic potential, HSE06's valence-band top lies 0.56 eV below r²SCAN's, and its conduction-band bottom 0.32 eV above r²SCAN's, whose gap is 2.33 eV with the supercell's settings. Unless it is said below, a deep level stays put while those edges move, so its depth changes by that edge's shift.", "With r²SCAN, VASP also relaxed the states that are stable or nearly so in a larger supercell, of 140 atoms whose images lie 12.2 Å apart, and corrected them likewise. That changed their energies by −0.15 eV at +2. The results include those changes, while the structures are the first cell's. Any other charge takes the change of the nearest one that was repeated. Counting from the valence-band top, the first cell alone gave (+2/+1) shallow, about 0.11 eV from the conduction-band bottom by a hydrogen-like model; (+1/0) shallow, about 0.026 eV from the conduction-band bottom by a hydrogen-like model. A still larger cell might move the formation energy by up to as much again, either way.", "The level (+2/+1) is shallow: no deeper state of its electron was found by a search that began in PBEsol, and a hydrogen-like model with a calculated band mass of 0.19 free-electron masses binds it by roughly 0.11 eV. The level (+1/0) is shallow: no deeper state of its electron was found by a search that began in PBEsol, and a hydrogen-like model with a calculated band mass of 0.19 free-electron masses binds it by roughly 0.026 eV.", "At a charge of +2, it has 4 N at 1.70 Å, where Ga had 4 N at 1.95 Å.", "At a charge of 0 it or the atoms near it can rearrange, but the best such structure that was found misses being stable by 0.47 eV where it comes nearest: it has 3 N at 1.78 Å, where Ga had 4 N at 1.95 Å (of which 1 N is now 2.86 Å away), and one N atom has moved 0.8 Å away from the defect's site.", "N₂ is taken as no richer than at 1000 K and 1 bar, and all else is at 0 K. With the Fermi level less than 1.22 eV above the valence-band top its energy is below zero, so it would form until it had pushed the Fermi level back.", "HSE06 often makes so wide a gap too narrow, by a few tenths of an eV or, in the widest, by over 2 eV, so levels may lie further from one edge or both than is given, and one just inside the true gap may be missed. The edges' error also passes into the formation energies of charged states, and of those with a shallow or localised carrier.", "The chemical potentials rest on energies at 0 K in r²SCAN, by our DFT code, of the elements, the host and any competing phases, each relaxed within its symmetry and searched for lower magnetic states in small cells. Those phases were picked from lists of known and predicted crystals by earlier calculations and learned potentials' estimates, so one may have been missed. Unmeasured cells that seem to be only the host with a little of the guest weren't counted."], "on HSE06": ["Our DFT code then relaxed the perfect cell and three of the defect's structures in HSE06, on the same lattice. The perfect cell's atoms hardly moved. The valence-band top and the gap of 3.21 eV are HSE06's by our DFT code for the crystal's own cell, whose atoms were relaxed likewise, but on a k-mesh and with its symmetry kept. That hardly changed the gap.", "At each structure's end our DFT code searched for a lower electronic state, with the net spin free. The atoms were held in that search, so it can miss a state that is lower only once they have moved. For the states that count it found none more than 0.03 eV lower.", "With r²SCAN, VASP also relaxed the states that are stable or nearly so in a larger supercell, of 140 atoms whose images lie 12.2 Å apart, and corrected them likewise. That changed their energies by −0.15 eV at +2. HSE06 wasn't run in that cell, and its energies at those charges are given the same changes. Any other charge takes the change of the nearest one that was repeated.", "As the Fermi level rises through the gap, the defect's charge goes from +2 to +1, then 0. (+2/+1) is shallow: no deeper state of its electron was found, and a hydrogen-like model with a calculated band mass of 0.19 free-electron masses binds it by roughly 0.11 eV. (+1/0) is shallow: no deeper state of its electron was found, and a hydrogen-like model with a calculated band mass of 0.19 free-electron masses binds it by roughly 0.026 eV. No negative state was found to be stable in the gap.", "Counting from the valence-band top, the study from r²SCAN's energies, in the same gap, has (+2/+1) shallow, about 0.11 eV from the conduction-band bottom by a hydrogen-like model; (+1/0) shallow, about 0.026 eV from the conduction-band bottom by a hydrogen-like model.", "At a charge of +2, it has 4 N at 1.70 Å, where Ga had 4 N at 1.95 Å.", "At a charge of 0 it can rearrange, but the best such structure that was found misses being stable by 0.46 eV where it comes nearest: it has 3 N at 1.78 Å, where Ga had 4 N at 1.95 Å (of which 1 N is now 2.88 Å away), and one N atom has moved 0.8 Å away from the defect's site.", "In HSE06 some of the charge is in a band at a charge of +1, so that state is left out.", "The defect's own relaxation in HSE06 gained 0.00 eV at +2 and 0.00 eV at 0.", "These further numbers aren't settled. A state at a charge of +1 isn't counted, since some of the charge is in a band. If it is counted, then by HSE06's own states, at +2, +1 and 0, (+2/+1) lies 0.19 eV inside the conduction band. The energy of so spread an electron depends on the cell. At its one k-point, the perfect crystal's lowest empty level lies 1.03 eV above the conduction-band bottom, and the electron gains up to 0.16 eV by exchange with itself.", "A shallow level's depth isn't the hybrid's own, since the model takes the mass and permittivity that the study in r²SCAN used. HSE06 often makes so wide a gap too narrow, by a few tenths of an eV or, in the widest, by over 2 eV, so levels may lie further from one edge or both than is given, and one just inside the true gap may be missed."], "on DD-RSH-CAM": ["Our DFT code then relaxed the perfect cell and three of the defect's structures in DD-RSH-CAM, on the same lattice. The perfect cell's atoms hardly moved. The valence-band top and the gap of 3.63 eV are DD-RSH-CAM's by our DFT code for the crystal's own cell, whose atoms were relaxed likewise, but on a k-mesh and with its symmetry kept. That hardly changed the gap. DD-RSH-CAM's share of exact exchange falls from 100% at short range to 18% at long range, which is the inverse of the crystal's electronic permittivity, and is half way between at 0.3 Å.", "At each structure's end our DFT code searched for a lower electronic state, with the net spin free. The atoms were held in that search, so it can miss a state that is lower only once they have moved. For the states that count it found none more than 0.03 eV lower.", "With r²SCAN, VASP also relaxed the states that are stable or nearly so in a larger supercell, of 140 atoms whose images lie 12.2 Å apart, and corrected them likewise. That changed their energies by −0.15 eV at +2. DD-RSH-CAM wasn't run in that cell, and its energies at those charges are given the same changes. Any other charge takes the change of the nearest one that was repeated.", "As the Fermi level rises through the gap, the defect's charge goes from +2 to +1, then 0. (+2/+1) is shallow: no deeper state of its electron was found, and a hydrogen-like model with a calculated band mass of 0.19 free-electron masses binds it by roughly 0.11 eV. (+1/0) is shallow: no deeper state of its electron was found, and a hydrogen-like model with a calculated band mass of 0.19 free-electron masses binds it by roughly 0.026 eV. No negative state was found to be stable in the gap.", "Counting from the valence-band top, the study from r²SCAN's energies, in HSE06's gap of 3.2 eV, has (+2/+1) shallow, about 0.11 eV from the conduction-band bottom by a hydrogen-like model; (+1/0) shallow, about 0.026 eV from the conduction-band bottom by a hydrogen-like model.", "At a charge of +2, it has 4 N at 1.69 Å, where Ga had 4 N at 1.95 Å.", "At a charge of 0 it can rearrange, but the best such structure that was found misses being stable by 0.48 eV where it comes nearest: it has 3 N at 1.77 Å, where Ga had 4 N at 1.95 Å (of which 1 N is now 2.88 Å away), and one N atom has moved 0.8 Å away from the defect's site.", "In DD-RSH-CAM some of the charge is in a band at a charge of +1, so that state is left out.", "The defect's own relaxation in DD-RSH-CAM gained 0.01 eV at +2 and 0.01 eV at 0.", "These further numbers aren't settled. A state at a charge of +1 isn't counted, since some of the charge is in a band. If it is counted, then by DD-RSH-CAM's own states, at +2, +1 and 0, (+2/+1) lies 0.08 eV inside the conduction band. The energy of so spread an electron depends on the cell. At its one k-point, the perfect crystal's lowest empty level lies 1.14 eV above the conduction-band bottom, and the electron gains up to 0.35 eV by exchange with itself.", "A shallow level's depth isn't the hybrid's own, since the model takes the mass and permittivity that the study in r²SCAN used."]}, "run_times": ["HSE06 single point, with a search for lower states, in our DFT code (72 atoms): 183 s on 8 vCPUs (AMD EPYC).", "HSE06 relaxation, with a search for lower states, in our DFT code (72 atoms): 93 s on 8 vCPUs (AMD EPYC).", "HSE06 band edges of the host in our DFT code (4 atoms): 6 s on 16 vCPUs (AMD EPYC).", "HSE06 relaxation of the host's own cell in our DFT code (4 atoms): 14 s on 8 vCPUs (Intel Xeon).", "HSE06 band edges of the host in our DFT code (4 atoms): 13 s on 8 vCPUs (AMD EPYC).", "HSE06 relaxation, with a search for lower states, in our DFT code, 3 runs (72 atoms): 12 to 23 s each on one H200.", "DD-RSH-CAM single point, with a search for lower states, in our DFT code (72 atoms): 326 s on 8 vCPUs (AMD EPYC).", "DD-RSH-CAM relaxation, with a search for lower states, in our DFT code (72 atoms): 157 s on 8 vCPUs (AMD EPYC).", "DD-RSH-CAM band edges of the host in our DFT code (4 atoms): 7 s on 16 vCPUs (AMD EPYC).", "DD-RSH-CAM relaxation of the host's own cell in our DFT code (4 atoms): 15 s on 8 vCPUs (AMD EPYC).", "DD-RSH-CAM band edges of the host in our DFT code (4 atoms): 21 s on 8 vCPUs (Intel Xeon).", "DD-RSH-CAM relaxation, with a search for lower states, in our DFT code, 3 runs (72 atoms): 27 to 32 s each on one H200.", "HSE06 single point of a reference in our DFT code, 2 runs (4 atoms): 38 to 54 s each on 8 vCPUs (AMD EPYC, Intel Xeon).", "r²SCAN single point, with a search for lower states, in our DFT code, 2 runs (72 atoms): 30 to 39 s each on 8 vCPUs (AMD EPYC).", "r²SCAN single point of a reference in our DFT code, 2 runs (4 atoms): 4 s each on 8 vCPUs (AMD EPYC)."]}